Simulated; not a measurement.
{"formula": "TiCrMn2", "space_group": "P4/mmm", "property": "magnetic moments under pressure", "method": {"name": "r²SCAN, from cells of slightly less and more volume with the shape and atoms relaxed, at 0 K", "program": "dft", "known_error": "In our tests of r²SCAN on three strongly magnetic metals, the net moment's fall with pressure was within 12% of the measured one in two of them, but three times too small in YFe₂, and in 29 crystals whose d ln m/d ln V was 1 or more, another meta-GGA found no magnetic order in half, and typically differed by a factor of two in the rest."}, "notes": ["r²SCAN can give V, Cr or Mn moments that are too large, or that the real metal lacks, and may then make it far too soft. In one test, on ten metals in which a third or more of the atoms were of those elements and had at least 1 μB, three bulk moduli were 24 to 43% below the measured ones, and the rest within 18%.", "The remaining notes are on the crystal's structure and ground state.", "r²SCAN puts the magnetic metals Cr, Fe and Co too low in energy beside many of their compounds, so one that has been made can seem unstable, most of all where that element is among its competing phases.", "r²SCAN can give a metal moments that are too large, or that the real one lacks, and can choose the wrong order.", "r²SCAN's large moments on Mn made several metals' volumes over 5% too large in our tests."], "values": {"log_moment_slope_with_log_volume": 1.12, "hydrostatic_bulk_modulus_GPa": 79.0}, "structure": {"cell": {"a": 3.004, "c": 6.338}, "sites": [["Ti", "1a", 0, 0, 0], ["Cr", "1b", 0, 0, 0.5], ["Mn", "2h", 0.5, 0.5, 0.2606]], "relaxed_in": "r²SCAN", "starting_structure": "a calculated one from the Alexandria database"}, "ground_state": {"method": "r²SCAN", "program": "dft", "energy_above_hull_meV_per_atom": 5, "magnetic_order": "ferrimagnetic"}, "notes_on_the_results": {"notes": ["With 2% less and more volume (steps of 0.02 in ln V), and the shape and atoms relaxed, in the same magnetic order, the pressure changes by +1.64 and −1.52 GPa, which is a bulk modulus of 79.0 GPa. Each 1% of volume changes a by 0.29% and c by 0.43%.", "The integral of the spin density's size, which is 2.84 μB per atom, changes by −2.31% when squeezed and by +2.17% when stretched, so d ln m/d ln V is 1.12. The net moment changes by −0.101 and +0.098 μB per formula unit."]}, "run_times": {"this_property": ["r²SCAN relaxation in a fixed cell, 7 runs (4 atoms, 3,584 k-points, spin-polarised): from 6 s (1 step) to 21 s (3 steps) on 16 vCPUs, summing to 97 s."]}}